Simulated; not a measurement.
{"formula": "TiTaS4", "space_group": "C2/m", "property": "relaxed structure and formation energy", "method": {"name": "r²SCAN+rVV10", "program": "dft", "known_error": "On layered crystals in our tests, it missed measured formation enthalpies by 0.08 eV per atom and volumes by 1.9% on average. Its competing phases and elements may have used one too. Put on one zero, their energies agreed within 0.13 meV per atom in nine of ten, but about one magnetic run in fifty ended in another state."}, "notes": ["A learned potential took the relaxation's first steps, and DFT finished it. No distortion of lower symmetry was looked for, except any that an order of spins or orbitals brings, so the crystal may be unstable against one.", "The values with spin–orbit coupling rest on a further run, with no atom moved. All the others leave it out.", "The hull is built from a list of measured and predicted phases of these elements, in the same method. Most of those were relaxed by a learned potential and then loosely by DFT, which in a few left the potential's cell as it was.", "In our tests the cohesive energies of 22 transition metals missed by 0.4 eV per atom on average, and a compound carries its elements' errors in proportion.", "The states at the Fermi level are averaged over about 0.1 eV.", "A label such as S1 counts that element's sites, in the structure's order.", "The formation energy is relative to ω-Ti (lower in r²SCAN+rVV10 than its usual form), bcc Ta and orthorhombic S₈.", "Our list of phases has no other structure of this formula, so none was compared."], "structure": {"cell": {"a": 13.116, "b": 3.383, "c": 5.869, "beta": 116.69}, "sites": [["Ti", "2a", 0, 0, 0], ["Ta", "2d", 0, 0.5, 0.5], ["S", "4i", 0.1264, 0, 0.4573], ["S", "4i", 0.376, 0, 0.0407]], "relaxed_in": "r²SCAN+rVV10", "before_relaxation": {"source": "a calculated one from the Alexandria database", "space_group": "C2/m", "cell": {"a": 14.138, "b": 3.395, "c": 5.88, "beta": 114.33}, "sites": [["Ti", "2a", 0, 0, 0], ["Ta", "2d", 0, 0.5, 0.5], ["S", "4i", 0.1162, 0, 0.4464], ["S", "4i", 0.3862, 0, 0.0513]]}}, "values": {"formation_energy_eV_per_atom": -1.367, "energy_above_hull_meV_per_atom": 1, "cohesive_energy_eV_per_atom": 5.63, "band_gap_eV": 0.0, "states_at_fermi_level_per_eV_per_atom": 0.37, "unenhanced_sommerfeld_coefficient_mJ_per_K2_per_mol_of_atoms": 0.88, "density_g_per_cm3": 5.1, "volume_Å3_per_atom": 19.39, "magnetic_order": "none", "formation_energy_with_spin_orbit_eV_per_atom": -1.365, "band_gap_with_spin_orbit_eV": 0.0, "states_at_fermi_level_with_spin_orbit_per_eV_per_atom": 0.38, "dimensions_of_bonding": 2, "is_polar": false, "nearest_neighbours_Å": {"Ti–S": 2.43, "Ta–S": 2.44}, "neighbours": {"Ti": "6 S (4 at 2.43 and 2 at 2.44 Å) [TiS₆ octahedron]", "Ta": "6 S (2 at 2.44 and 4 at 2.46 Å) [TaS₆ octahedron, angles 87 to 93°]", "S1": "1 Ti at 2.44 Å and 2 Ta at 2.46 Å", "S2": "2 Ti at 2.43 Å and 1 Ta at 2.44 Å"}, "shortest_distances_of_other_pairs_Å": {"Ti–Ti": 3.38, "Ta–Ta": 3.38, "Ti–Ta": 3.39}, "lowest_mixture_of_other_formulas": [{"formula": "Ti2TaS6", "space_group": "P-31m", "share_of_atoms": 0.75, "formation_energy_eV_per_atom": -1.421, "structure_is_by_analogy": true}, {"formula": "TaS2", "space_group": "P6_3/mmc", "share_of_atoms": 0.25, "formation_energy_eV_per_atom": -1.209, "structure_is_from": "the Materials Project"}], "energy_above_that_mixture_meV_per_atom": 1}, "notes_on_the_results": {"notes": ["Through its 6 S, Ti shares edges with 2 Ti and 4 Ta. Through its 6 S, Ta shares edges with 4 Ti and 2 Ta.", "The strongest bonds, judged by their lengths, form layers, and the shortest contact between those is S–S at 3.49 Å.", "The relaxed crystal is itself among the listed phases, one built by analogy.", "No lower state came from starting with parallel or opposed spins."]}, "run_times": {"relaxation_and_ground_state": ["The learned potential PET-MAD, first guess at the structure, which DFT may not use (6 atoms): 13 s on 4 vCPUs (AMD EPYC).", "r²SCAN+rVV10 single point, 4 runs (6 atoms): from 8 s (360 k-points, light settings) to 12 s (80 k-points, spin-polarised) on 4 vCPUs (AMD EPYC), summing to 39 s.", "r²SCAN+rVV10 single point, 7 runs (spin-polarised, light settings): from 6 s (6 atoms, 288 k-points) to 14 s (12 atoms, 144 k-points) on 16 vCPUs (AMD EPYC), summing to 72 s.", "r²SCAN+rVV10 relaxation, 2 runs (6 atoms): 13 s (405 k-points, 8 steps) and 18 s (972 k-points, 5 steps) on 16 vCPUs (AMD EPYC).", "r²SCAN+rVV10 single point with band energies (6 atoms, 384 k-points, bands at 483 k-points): 11 s on 16 vCPUs (AMD EPYC).", "r²SCAN+rVV10 single point with density of states (6 atoms, 225 k-points, 1,800-point k-mesh for the density of states): 7 s on 16 vCPUs (AMD EPYC).", "r²SCAN+rVV10+SOC single point with density of states (6 atoms, 225 k-points, 1,800-point k-mesh for the density of states): 21 s on 16 vCPUs (AMD EPYC).", "Together these used 41 vCPU-minutes."]}}